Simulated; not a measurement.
{"formula": "Ge(SeO3)2", "space_group": "Pa-3", "property": "relaxed structure and formation energy", "method": {"name": "r²SCAN", "program": "dft", "known_error": "On oxides and halides in our tests, it missed measured formation enthalpies by 0.07 eV per atom and volumes by 1% on average. Its competing phases and elements may have used any of our builds. Put on one zero, their energies agreed within 0.13 meV per atom in nine of ten, but about one magnetic run in fifty ended in another state."}, "notes": ["A learned potential took the relaxation's first steps, and DFT finished it. No distortion of lower symmetry was looked for, except any that an order of spins or orbitals brings, so the crystal may be unstable against one.", "The hull is built from a list of measured and predicted phases of these elements, in the same method. Most of those were relaxed by a learned potential and then loosely by DFT, which in a few left the potential's cell as it was.", "The formation energy is relative to diamond Ge, trigonal Se and O₂ molecules.", "The gap in r²SCAN is typically 20 to 30% too narrow, by our tests."], "structure": {"cell": {"a": 7.799}, "sites": [["Ge", "4a", 0, 0, 0], ["Se", "8c", 0.3297, 0.3297, 0.3297], ["O", "24d", 0.0279, 0.7384, 0.4699]], "relaxed_in": "r²SCAN", "before_relaxation": {"source": "a calculated one from the Materials Project", "space_group": "Pa-3", "cell": {"a": 7.798}, "sites": [["Ge", "4a", 0, 0, 0], ["Se", "8c", 0.3301, 0.3301, 0.3301], ["O", "24d", 0.0275, 0.7389, 0.4715]]}}, "values": {"formation_energy_eV_per_atom": -1.118, "energy_above_hull_meV_per_atom": 5, "cohesive_energy_eV_per_atom": 4.0, "band_gap_eV": 3.97, "gap_is_direct": false, "least_direct_gap_eV": 4.0, "density_g_per_cm3": 4.57, "volume_Å3_per_atom": 13.18, "magnetic_order": "none", "dimensions_of_bonding": 3, "is_polar": false, "nearest_neighbours_Å": {"Se–O": 1.71, "Ge–O": 1.89}, "neighbours": {"Ge": "6 O at 1.89 Å [GeO₆ octahedron]", "Se": "3 O at 1.71 Å [SeO₃ trigonal pyramid]", "O": "1 Se at 1.71 Å and 1 Ge at 1.89 Å (Se–O–Ge 124°)"}, "lowest_mixture_of_other_formulas": [{"formula": "SeO2", "space_group": "P4_2/mbc", "share_of_atoms": 0.667, "formation_energy_eV_per_atom": -0.705, "structure_is_from": "the Materials Project"}, {"formula": "GeO2", "space_group": "P4_2/mnm", "share_of_atoms": 0.333, "formation_energy_eV_per_atom": -1.818, "structure_is_from": "the Materials Project"}], "energy_above_that_mixture_meV_per_atom": -43}, "measured": ["Measured on Ge(SeO3)2 (P21/c): band gap 5.27 eV (powder, optical diffuse reflectance).", "Measured: density 4.64 g/cm³ (β, cubic, single crystal, X-ray density from lattice parameters)."], "notes_on_the_results": {"notes": ["Through its 6 O, Ge shares corners with 6 Se. Through its 3 O, Se shares corners with 3 Ge.", "The crystal lies 5 meV per atom above another structure of this formula, one from the Materials Project in space group P2_1/c. That structure has a formation energy of −1.124 eV per atom and 14.2 Å³ per atom, and is listed with 18 atoms in its primitive cell. On its own mesh of k-points, that structure's gap is 4.8 eV in r²SCAN. The Materials Project or the COD lists a sample in that space group.", "The relaxed crystal is itself among the listed phases, one from the Materials Project, and the Materials Project or the COD lists a sample in its space group.", "No moments survive from a start with parallel spins.", "The band gap is indirect, from a point near k = (0.31, 0.31, 0.31) to Γ. The least direct gap lies at Γ. Here k is in the reciprocal axes of the conventional cell."]}, "run_times": {"relaxation_and_ground_state": ["The learned potential PET-MAD, first guess at the structure, which DFT may not use (36 atoms): 13 s on 4 vCPUs (AMD EPYC).", "r²SCAN single point (36 atoms, 3×3×3 k-mesh, spin-polarised): 23 s on 4 vCPUs (AMD EPYC).", "r²SCAN single point (36 atoms, 5×5×5 k-mesh): 11 s on 16 vCPUs (AMD EPYC).", "r²SCAN relaxation (36 atoms, 3×3×3 k-mesh, 4 steps): 9 s on 16 vCPUs (AMD EPYC).", "r²SCAN single point with band energies (36 atoms, 3×3×3 k-mesh, bands at 23 k-points): 14 s on 16 vCPUs (AMD EPYC).", "r²SCAN single point with band energies (36 atoms, 3×3×3 k-mesh, bands at 9 k-points): 22 s on 4 vCPUs (AMD EPYC).", "Together these used 13 vCPU-minutes."]}}